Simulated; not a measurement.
{"formula": "HfZn2In", "space_group": "P4/mmm", "property": "plasma frequency and Fermi velocity", "method": {"name": "r²SCAN", "program": "The DFT code and BoltzTraP2 26.3.1", "known_error": "In our tests on 28 metals, its plasma frequencies missed the measured ones by 13% in the median and were mostly too high, most of all in the magnets Fe and FeSn, at 1.7 and 2.6 times the measured."}, "notes": ["BoltzTraP2 interpolated the bands from 252 irreducible k-points. The sums over the Fermi surface are at 300 K, without spin–orbit coupling. The plasma frequency is Drude's, unscreened. All electrons are taken to have one mean free path λ, which isn't calculated. Correlations that make electrons heavier are left out."], "structure": {"cell": {"a": 4.177, "c": 4.063}, "sites": [["Hf", "1a", 0, 0, 0], ["Zn", "2e", 0, 0.5, 0.5], ["In", "1c", 0.5, 0.5, 0]], "relaxed_in": "r²SCAN", "starting_structure": "a calculated one, made by putting other elements into a structure from the Materials Project or the Crystallography Open Database and relaxing it with the learned potential PET-OMat"}, "values": {"plasma_frequency_eV": 5.17, "rms_fermi_velocity_1e5_m_per_s": 7.73, "resistivity_times_mean_free_path_1e-16_ohm_m2": 15.5, "lowest_plasma_frequency_eV": 5.01, "highest_plasma_frequency_eV": 5.47, "resistivity_times_mean_free_path_along_best_axis_1e-16_ohm_m2": 13.2, "resistivity_times_mean_free_path_along_worst_axis_1e-16_ohm_m2": 17.1}, "ground_state": {"method": "r²SCAN", "program": "dft", "energy_above_hull_meV_per_atom": 0, "magnetic_order": "none"}, "notes_on_the_results": {"notes": ["The plasma frequency is 5.01 eV in the ab plane and 5.47 along c, with a root mean square of 5.17. On their own k-mesh, these sums have 0.30 states per eV and atom at the Fermi level.", "The resistivity times λ is 17.1 × 10⁻¹⁶ Ω m² in the ab plane and 13.2 along c, with a harmonic mean of 15.5."]}, "run_times": {"this_property": ["r²SCAN single point with band energies, 3 runs (4 atoms, 588 k-points): from 12 s (bands at 112 k-points) to 13 s (bands at 252 k-points) on 4 vCPUs (AMD EPYC), summing to 37 s.", "BoltzTraP2, band interpolation and Boltzmann transport, 2 runs (4 atoms, 3 bands): 8 s (112 irreducible k-points) and 8 s (252 irreducible k-points) on 4 vCPUs (AMD EPYC).", "Together these used 3.5 vCPU-minutes."]}}